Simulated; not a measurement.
{"formula": "C7H5O2I", "space_group": "P2_1", "property": "effective masses", "method": {"name": "r²SCAN+rVV10 without spin–orbit coupling or phonons, as the bare bands' conductivity masses, averaged over each edge's carriers at 300 K", "program": "The DFT code and BoltzTraP2 26.3.1", "known_error": "We have no test on crystals of molecules or on bands as narrow as its electrons', whose masses depend strongly on the functional, and whose real carriers often hop as small polarons."}, "notes": ["A carrier's mass is the harmonic mean over directions.", "The distance to the next band is the least at one k-point, among the states within 0.1 eV of the edge.", "Spin–orbit coupling on its heavy atoms can change the masses markedly.", "Values are capped at 50 mₑ. A heavier mass is only rough, and the interpolation's noise can make it far too light.", "Coordinates of k are in the reciprocal axes of the conventional cell.", "The remaining notes are on the crystal's structure and ground state.", "In a crystal of molecules, the gap in r²SCAN+rVV10 was typically 35 to 45% narrower than by G₀W₀ in our tests."], "structure": {"cell": {"a": 4.033, "b": 5.848, "c": 14.682, "beta": 91.42}, "sites": [["C", "2a", 0.0291, 0.0054, 0.1693], ["C", "2a", 0.0427, 1, 0.2636], ["C", "2a", 0.076, 0.3404, 0.6745], ["C", "2a", 0.1289, 0.3423, 0.8939], ["C", "2a", 0.2466, 0.1416, 0.6933], ["C", "2a", 0.3002, 0.1433, 0.8641], ["C", "2a", 0.3481, 0.0553, 0.7787], ["H", "2a", 0.0255, 0.3819, 0.6034], ["H", "2a", 0.1339, 0.1969, 0.0645], ["H", "2a", 0.1717, 0.1448, 0.2944], ["H", "2a", 0.4062, 0.0439, 0.9202], ["H", "2a", 0.4873, 0.897, 0.7788], ["O", "2a", 0.106, 0.3875, 0.977], ["O", "2a", 0.1789, 0.1807, 0.1316], ["I", "2a", 0.3869, 0.9417, 0.5804]], "relaxed_in": "r²SCAN+rVV10", "starting_structure": "a measured one from the Crystallography Open Database"}, "values": {"electron_mass_mₑ": 5.6, "electron_masses_by_direction_mₑ": {"along b": 3.5, "along a": 4.4, "along c": "over 50"}, "electron_density_of_states_mass_mₑ": 7.2, "effective_density_of_conduction_states_at_300_K_per_cm3": 4.9e+20, "conduction_bottom_at": "zone-boundary point k = (0, 0.5, 0.5)", "distance_to_the_next_conduction_band_eV": 0.0, "hole_mass_mₑ": 2.8, "hole_masses_by_direction_mₑ": {"at 22° from [10−1]": 1.2, "at 37° from the normal to the bc plane": 6.1, "along b": 14}, "hole_density_of_states_mass_mₑ": 5.3, "effective_density_of_valence_states_at_300_K_per_cm3": 3.1e+20, "valence_top_at": "Γ", "distance_to_the_next_valence_band_eV": 0.0}, "ground_state": {"method": "r²SCAN+rVV10", "program": "dft", "energy_above_hull_meV_per_atom": 301, "magnetic_order": "none"}, "notes_on_the_results": {"notes": ["Electrons, whose edge lies at the zone-boundary point k = (0, 0.5, 0.5): 3.47 mₑ along b, 4.36 along a and 73 along c, with a harmonic mean of 5.65. Their density-of-states mass, with all bands and valleys, is 7.21 mₑ. Two bands meet at the edge, to within 5 meV."]}, "run_times": {"this_property": ["r²SCAN+rVV10 single point with band energies, 6 runs (30 atoms, 24 k-points): from 13 s (bands at 45 k-points) to 55 s (bands at 320 k-points) on 16 vCPUs (AMD EPYC), summing to 3.5 min.", "BoltzTraP2, band interpolation and Boltzmann transport (30 atoms, 6 bands, 627 irreducible k-points): 18 s on 4 vCPUs (Intel Xeon).", "Together these used 57 vCPU-minutes."]}}